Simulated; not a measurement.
{"formula": "Ti13Se24", "space_group": "P-1", "property": "electric field gradients and quadrupole couplings", "method": {"name": "r²SCAN", "program": "dft", "known_error": "In our tests on 74 crystals, 83 quadrupole couplings of various elements lay typically 10% from the measured ones, and within 25% four times in five, though small ones can be far off."}, "notes": ["The gradients are for atoms at rest. Vzz is the tensor's principal value of largest size. A coupling is the size of eQVzz/h, for the isotope's tabulated quadrupole moment Q (Stone, IAEA, INDC(NDS)-0833, 2021). A site's number counts its element's sites in the structure's order."], "caution": "Some of these results are doubtful; see the notes after them.", "values": {"sites": {"Ti1": {"Vzz_1e21_V_per_m2": -5.44, "asymmetry": 0.04, "Vzz_axis": "at 53° to its shortest bond (to Se)", "isotope": "49Ti", "quadrupole_coupling_size_MHz": 32.5, "highest_NQR_line_MHz": 6.96}, "Ti2": {"Vzz_1e21_V_per_m2": 3.16, "asymmetry": 0.95, "Vzz_axis": "at 82° to its shortest bond (to Se)", "isotope": "49Ti", "quadrupole_coupling_size_MHz": 18.9, "highest_NQR_line_MHz": 3.65}, "Ti3": {"Vzz_1e21_V_per_m2": 3.0, "asymmetry": 0.96, "Vzz_axis": "at 81° to its shortest bond (to Se)", "isotope": "49Ti", "quadrupole_coupling_size_MHz": 17.9, "highest_NQR_line_MHz": 3.46}, "Ti4": {"Vzz_1e21_V_per_m2": -2.52, "asymmetry": 0.55, "Vzz_axis": "at 68° to its shortest bond (to Se)", "isotope": "49Ti", "quadrupole_coupling_size_MHz": 15.1, "highest_NQR_line_MHz": 3.13}, "Ti5": {"Vzz_1e21_V_per_m2": -2.5, "asymmetry": 0.68, "Vzz_axis": "at 71° to its shortest bond (to Se)", "isotope": "49Ti", "quadrupole_coupling_size_MHz": 15.0, "highest_NQR_line_MHz": 3.05}, "Ti6": {"Vzz_1e21_V_per_m2": -4.28, "asymmetry": 0.01, "Vzz_axis": "at 51° to its shortest bond (to Se)", "isotope": "49Ti", "quadrupole_coupling_size_MHz": 25.5, "highest_NQR_line_MHz": 5.47}, "Ti7": {"Vzz_1e21_V_per_m2": -2.46, "asymmetry": 0.75, "Vzz_axis": "at 73° to its shortest bond (to Se)", "isotope": "49Ti", "quadrupole_coupling_size_MHz": 14.7, "highest_NQR_line_MHz": 2.96}, "Ti8": {"Vzz_1e21_V_per_m2": -2.28, "asymmetry": 0.73, "Vzz_axis": "at 71° to its shortest bond (to Se)", "isotope": "49Ti", "quadrupole_coupling_size_MHz": 13.6, "highest_NQR_line_MHz": 2.75}, "Se1": {"Vzz_1e21_V_per_m2": -3.52, "asymmetry": 0.16}, "Se2": {"Vzz_1e21_V_per_m2": -3.02, "asymmetry": 0.51}, "Se3": {"Vzz_1e21_V_per_m2": 3.39, "asymmetry": 0.2}, "Se4": {"Vzz_1e21_V_per_m2": 3.56, "asymmetry": 0.26}, "Se5": {"Vzz_1e21_V_per_m2": 3.34, "asymmetry": 0.62}, "Se6": {"Vzz_1e21_V_per_m2": -3.44, "asymmetry": 0.65}, "Se7": {"Vzz_1e21_V_per_m2": -3.48, "asymmetry": 0.16}, "Se8": {"Vzz_1e21_V_per_m2": -2.84, "asymmetry": 0.5}, "Se9": {"Vzz_1e21_V_per_m2": -3.59, "asymmetry": 0.1}, "Se10": {"Vzz_1e21_V_per_m2": -2.79, "asymmetry": 0.56}, "Se11": {"Vzz_1e21_V_per_m2": -3.26, "asymmetry": 0.22}, "Se12": {"Vzz_1e21_V_per_m2": -3.19, "asymmetry": 0.67}}}, "structure": {"cell": {"a": 9.431, "b": 9.448, "c": 10.723, "alpha": 67.78, "beta": 67.7, "gamma": 82.03}, "sites": [["Ti", "1a", 0, 0, 0], ["Ti", "1c", 0, 0.5, 0], ["Ti", "1d", 0.5, 0, 0], ["Ti", "2i", 0.0044, 0.4995, 0.66], ["Ti", "2i", 0.2435, 0.2604, 0.1683], ["Ti", "2i", 0.2445, 0.2422, 0.8373], ["Ti", "2i", 0.248, 0.2547, 0.4971], ["Ti", "2i", 0.4897, 0.0068, 0.3319], ["Se", "2i", 0.0423, 0.7023, 0.7509], ["Se", "2i", 0.043, 0.7065, 0.4175], ["Se", "2i", 0.0493, 0.7089, 0.0809], ["Se", "2i", 0.2057, 0.0368, 0.0898], ["Se", "2i", 0.2064, 0.0357, 0.7496], ["Se", "2i", 0.2069, 0.0461, 0.415], ["Se", "2i", 0.2883, 0.4531, 0.9172], ["Se", "2i", 0.2888, 0.4586, 0.2521], ["Se", "2i", 0.2897, 0.4527, 0.5876], ["Se", "2i", 0.4661, 0.7957, 0.5774], ["Se", "2i", 0.465, 0.7954, 0.2471], ["Se", "2i", 0.4654, 0.7932, 0.9155]], "relaxed_in": "r²SCAN", "starting_structure": "a guess, made by putting other elements into another crystal's structure, and relaxing or resizing it with learned potentials"}, "ground_state": {"method": "r²SCAN", "program": "dft", "energy_above_hull_meV_per_atom": 0, "magnetic_order": "none"}, "notes_on_the_results": {"notes": ["At Se1, Se2, Se3, Se4, Se5, Se6, Se7, Se8, Se9, Se10, Se11 and Se12, a coarser mesh of k-points may change the gradient by up to a quarter, or by 0.04 × 10²¹ V/m² where it is small.", "Where the asymmetry is near 1, Vzz's sign and axis say little."]}, "run_times": {"this_property": ["r²SCAN single point with electric field gradients, 2 runs (37 atoms): 37 s (80 k-points) and 1.7 min (144 k-points) on 16 vCPUs (AMD EPYC)."]}}